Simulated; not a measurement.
{"formula": "Nb2Co3Ir", "space_group": "P6_3/mmc", "property": "magnetocrystalline anisotropy and orbital moments", "method": {"name": "r²SCAN with spin–orbit coupling, in the projected form, by second variation, summed by tetrahedra, without the spins' canting", "program": "dft", "known_error": "On 20 ferromagnetic metals in our tests, given their measured structures and orders, it had the measured easy direction for 16 and the anisotropy constant within a factor of two for 10, but another order can reverse its sign. r²SCAN has no unique form for spins that can tilt. On 60 random magnets with small cells, in the DFT code but with smearing, older PAW data and coarser k-meshes, the spin–orbit part in its multicollinear form, which we trust less, differed from the projected form's by a median of 21%, and had the other sign for 6."}, "notes": ["In the calculated order, spins are parallel out to 2.31 Å, and opposed in 2/3 of the Co–Co pairs at 2.47 Å. The real crystal's pattern can be another.", "With so heavy an element, second variation can be a third off a self-consistent result.", "The anisotropy is for 0 K, and includes the dipolar energy. We haven't tested the orbital moments against measurements.", "The remaining notes are on the crystal's structure and ground state.", "r²SCAN puts the magnetic metals Cr, Fe and Co too low in energy beside many of their compounds, so one that has been made can seem unstable, most of all where that element is among its competing phases.", "r²SCAN can give a metal moments that are too large, or that the real one lacks, and can choose the wrong order."], "caution": "The crystal's structure or ground state is in some doubt; see the notes after the results.", "values": {"anisotropy_constant_MJ_per_m3": -7.16, "anisotropy_energy_meV_per_magnetic_atom": -1.2, "easy_plane_at_right_angles_to": "c", "direction_is_clear_of_the_k_point_error": true, "orbital_moments_μB": {"spins along c": {"Co": 0.085}, "spins along b": {"Co": 0.105}}}, "structure": {"cell": {"a": 4.787, "c": 8.248}, "sites": [["Nb", "4f", "1/3", "2/3", 0.0743], ["Co", "6h", 0.8277, 0.6554, 0.25], ["Ir", "2a", 0, 0, 0]], "relaxed_in": "r²SCAN", "starting_structure": "a calculated one from the Alexandria database"}, "ground_state": {"method": "r²SCAN", "program": "dft", "energy_above_hull_meV_per_atom": 55, "magnetic_order": "antiferromagnetic"}, "notes_on_the_results": {"notes": ["Spin–orbit coupling is added to the collinear state by second variation. In r²SCAN the spin moments within atomic spheres are Nb ±0.10; Co ±1.69 and ±1.63 μB.", "The spins lie in the plane at right angles to c. Along c they cost 1.22 meV per magnetic atom more, so K = −7.16 MJ/m³, to within about 0.17 from the k-points and how they are summed. The order has less symmetry than the crystal, and this is for the domain whose spins are reversed by the shortest step along [110] and kept by that along b.", "In meV per magnetic atom, the energy along b less that along c is made of −1.17 from spin–orbit coupling in second variation with smearing, −0.03 from removing the smearing and −0.02 from the dipolar fields between the atoms (without a sample's shape). Half the change in each element's spin–orbit energy is Nb −0.13, Co −0.18, Ir −0.77. That splits what two elements cause together equally between them, and would add up to the first part if second order were exact.", "Orbital moments are means over a site's atoms, projected on orthogonalised (Löwdin) atomic orbitals, in second variation, and positive where parallel to the atom's spin.", "The dipolar part is summed over the spin density of the run without spin–orbit coupling. It leaves out each atom's field on itself, taking an atom to be all the points that lie nearest to it.", "In its projected form, r²SCAN sees the spin density only along the direction that is being tested, so a tilt of the spins away from that direction has no exchange field. Symmetry lets the spins cant when they lie along some of these directions. The projected form leaves out the energy of that canting, which can exceed the whole anisotropy, and reverse its sign.", "The finest k-mesh has 1,024 points. The directions' energies are summed on it by tetrahedra, which have no smearing but converge more slowly with the k-mesh. The density, the spin and orbital moments and the elements' shares have a Gaussian smearing of 0.1 eV. The PAW data and the cutoff, of 627 eV, are the defaults of the DFT code.", "The remaining notes are on the crystal's structure and ground state.", "In its magnetic order, a distortion shifts atoms by up to 0.04 Å, which is averaged out in the structure that is given."]}, "run_times": {"this_property": ["r²SCAN single point (24 atoms, 128 k-points, spin-polarised): 37 s on 16 vCPUs (Intel Xeon).", "NumPy and SciPy, dipolar sum over the spin density: 9 s on 16 vCPUs (Intel Xeon).", "r²SCAN single point with force-theorem magnetic anisotropy, continued from the converged state (24 atoms, 128 k-points, 1,024-point k-mesh for the non-self-consistent bands, spin-polarised): 7.6 min on 16 vCPUs (Intel Xeon).", "Together these used 2.2 vCPU-hours."]}}